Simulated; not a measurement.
{"formula": "Sr6Bi3O2", "space_group": "I4/mmm", "property": "Bader charges", "method": {"name": "r²SCAN+rVV10, with Bader's analysis of the density", "program": "our DFT code", "known_error": "In our tests on over 100 crystals, our DFT code's and VASP's mean charges of an element differed by 0.01 e in the median, and by about 0.3 e at most, in perchlorates, where our DFT code's match a calculation with all the electrons."}, "notes": ["A Bader charge is not an oxidation state: in a salt it's usually smaller, and in an alloy it also counts how the atoms share the space.", "Our own script averages the atoms' charges, and gives any maximum of the density on a bond between two like atoms of a non-metal or metalloid to those atoms.", "Electrons between the atoms, as in an electride, count as an atom's unless the density has a maximum there.", "The values leave out spin–orbit coupling."], "structure": {"cell": {"a": 5.002, "c": 26.972}, "sites": [["Sr", "4e", 0, 0, 0.3065], ["Sr", "8g", 0, 0.5, 0.0858], ["Bi", "2a", 0, 0, 0], ["Bi", "4e", 0, 0, 0.1779], ["O", "4e", 0, 0, 0.3964]], "relaxed_in": "r²SCAN+rVV10", "starting_structure": "a calculated one from the Alexandria database"}, "values": {"mean_charges_e": {"Sr": 1.41, "Bi": -1.8, "O": -1.53}, "mean_basin_volumes_Å3": {"Sr": 20.5, "Bi": 58.9, "O": 19.0}}, "ground_state": {"method": "r²SCAN+rVV10", "program": "our DFT code", "energy_above_hull_meV_per_atom": 71, "magnetic_order": "none"}, "notes_on_the_results": {"notes": ["The remaining notes are on the crystal's structure and ground state.", "Spin–orbit coupling takes the ground state's density of states at the Fermi level from 0.47 to 0.33 per eV per atom."]}, "run_times": {"this_property": ["Our DFT code, r²SCAN+rVV10 single point with Bader charges (11 atoms, 256 k-points): 25 s on 4 vCPUs (AMD EPYC)."]}}